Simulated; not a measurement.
{"series": "decomposition of an adsorbed fragment, as the face changes (reaction: GeH₃* → GeH₂* + H*; crystal: Si; cover of the other sites: none; other atom's group: H)", "what_changes": "the face", "about": "These values are gathered from the members' own records, and the series may have further members that aren't given here. A pair of members is compared in the methods that have both. The methods disagree on it if two put it in opposite orders, each by more than any stated margin, and it's otherwise too close to tell if one is within that margin. Signs are counted likewise. A percentage is null where the mean size is within the margin. Agreement between methods doesn't show that they're right.", "quantities": [{"quantity": "the reaction energy, in eV", "methods_and_checks": ["Plane-wave PAW DFT on slabs in the DFT code, with no zero-point terms. A learned potential proposed the structures, r²SCAN+rVV10 converged them, and any other method is a single point on those. This sort of step missed our check against measurements. Against a barrier that we estimated from the measured lifetime of SiH₃ on Si(001) and an assumed prefactor, with zero-point terms added and the lowest of our mechanisms, r²SCAN+rVV10 was 0.34 eV too low (36% of its size). On the same structures the error was 0.34 eV (37%) in HSE06-D3(BJ), 0.53 eV (56%) in rev-vdW-DF2, 0.40 eV (43%) in RPBE. RPBE has no dispersion term, so can put a state that dispersion binds, as it does a large adsorbed molecule, far too high. The methods' agreement is therefore also counted without it."], "members": [{"member": "(001)-2×1 with rebonded SB steps, at two neighbouring rebonded atoms at a step's foot (Si–GeH₃ and Si–H)", "note": "Its own record lists a doubt. In one of its states a bare dimer is flat, and the methods disagree on what that costs.", "r²SCAN+rVV10": -0.83, "HSE06-D3(BJ)": -0.83, "rev-vdW-DF2": -0.64, "RPBE": -0.47}, {"member": "(001)-2×1, at the two atoms of one dimer (Si–GeH₃ and Si–H)", "note": "Its own record lists a doubt.", "r²SCAN+rVV10": -1.05, "HSE06-D3(BJ)": -0.97, "rev-vdW-DF2": -0.94, "RPBE": -0.86}], "agreement": {"margin": 0.03, "all methods but RPBE": {"on_each_member's_sign": {"agree": 2, "disagree": 0}, "on_each_pair's_order": {"agree": 1, "disagree": 0}}, "all methods": {"on_each_member's_sign": {"agree": 2, "disagree": 0}, "on_each_pair's_order": {"agree": 1, "disagree": 0}}, "HSE06-D3(BJ) against r²SCAN+rVV10": {"on_each_member's_sign": {"agree": 2, "disagree": 0}, "on_each_pair's_order": {"agree": 1, "disagree": 0}, "mean_difference": 0.04, "mean_absolute_difference_as_percent_of_the_mean_size": 4.3, "mean_absolute_difference_in_changes_between_members_as_percent_of_their_mean_size": 36.4}, "rev-vdW-DF2 against r²SCAN+rVV10": {"on_each_member's_sign": {"agree": 2, "disagree": 0}, "on_each_pair's_order": {"agree": 1, "disagree": 0}, "mean_difference": 0.15, "mean_absolute_difference_as_percent_of_the_mean_size": 16.0, "mean_absolute_difference_in_changes_between_members_as_percent_of_their_mean_size": 36.4}, "RPBE against r²SCAN+rVV10": {"on_each_member's_sign": {"agree": 2, "disagree": 0}, "on_each_pair's_order": {"agree": 1, "disagree": 0}, "mean_difference": 0.275, "mean_absolute_difference_as_percent_of_the_mean_size": 29.3, "mean_absolute_difference_in_changes_between_members_as_percent_of_their_mean_size": 77.3}}}]}